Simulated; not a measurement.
{"formula": "LiV3O8", "space_group": "P2_1/m", "property": "the electronic and static permittivities, Born charges and optical vibrations at Γ", "method": {"name": "the dielectric response, starting from the crystal as relaxed in r²SCAN+D3", "program": "our DFT code", "run_in": "r²SCAN+D3", "as_run": ["Our DFT code calculated the response to a field and the vibrations at Γ by perturbation theory in r²SCAN+D3, for the relaxed crystal."], "by_quantity": ["birefringence: r²SCAN+D3, of the electrons alone, at long wavelengths; in size", "refractive index: r²SCAN+D3, of the electrons alone, at long wavelengths"], "in_general": "Perturbation theory gives the electronic permittivity and, except in most magnets, the Born charges. Where it can't take the ground state's functional, another stands in. Harmonic vibrations give the ions' part. Against measurements, r²SCAN's electronic permittivity was typically 5% off (HSE06's 2%), at worst 31% high or 66% low, and the top frequency 3%. Across 120 crystals, r²SCAN's static permittivity was typically 4% off below 20, and 21% above. Our DFT code gives the electrons' response and force constants. A repeat uses VASP. Our own scripts take slopes where runs give only forces or Berry phases, impose symmetry and sum rules, find the modes, and apply Gonze and Lee's formulas."}, "notes": ["Our DFT code calculated the response to a field and the vibrations at Γ by perturbation theory in r²SCAN+D3, for the relaxed crystal."], "caution": "Some of these results are doubtful; see the notes after them.", "structure": {"cell": {"a": 6.589, "b": 3.539, "c": 11.672, "beta": 104.4}, "sites": [["Li", "2e", 0.186, 0.25, 0.1809], ["V", "2e", 0.6985, 0.25, 0.0383], ["V", "2e", 0.7303, 0.25, 0.3065], ["V", "2e", 0.8651, 0.25, 0.5806], ["O", "2e", 0.0549, 0.25, 0.4289], ["O", "2e", 0.1799, 0.25, 0.676], ["O", "2e", 0.3917, 0.25, 0.9582], ["O", "2e", 0.5032, 0.25, 0.2175], ["O", "2e", 0.6639, 0.25, 0.4496], ["O", "2e", 0.7558, 0.25, 0.6882], ["O", "2e", 0.8258, 0.25, 0.9372], ["O", "2e", 0.8785, 0.25, 0.1734]], "relaxed_in": "r²SCAN+D3", "starting_structure": "a calculated one from the Materials Project"}, "values": {"electronic_permittivity": 5.21, "static_permittivity": null, "refractive_index": 2.282, "birefringence": 0.58, "lowest_optical_vibration_at_Γ_in_cm⁻¹": 36, "highest_vibration_at_Γ_without_the_longitudinal_shift_in_cm⁻¹": 1068, "highest_vibration_at_Γ_with_the_longitudinal_shift_in_cm⁻¹": 1069}, "notes_on_the_results": {"notes": ["Electronic permittivity ε∞, with the ions held: 6.31 along b, and from 3.73 to 5.58 in the plane of a and c, with a mean of 5.21. Well below the gap and above the vibrations, the mean gives a refractive index of 2.282, and the birefringence is 0.580.", "Born charges in e, as means over directions, with their range over an element's sites: Li +1.47, V +4.83 to +5.68, O −2.85 to −1.40.", "The static permittivity is too unsure to count as a result. A polar vibration, at 36 cm⁻¹, is too near zero to tell whether the crystal would distort, since for such a vibration a real frequency under 47 cm⁻¹ can't be told from an imaginary one. As calculated, the static permittivity would be 73.2 along b, and from 6.86 to 30.3 in the plane of a and c, with a mean of 36.8. The polar vibrations' mean frequency, weighted by what each adds and taken over inverse squares, is only roughly 74 cm⁻¹.", "Optical vibrations at Γ, without the longitudinal shift, run from 36 to 1068 cm⁻¹, and number 69. The lowest one's kinetic energy is 90% Li, and the highest one's 74% O and 26% V. With the field that a long polar wave brings, the highest frequency in any direction is 1069 cm⁻¹."], "on_the_method": {"caveats": ["The static permittivity is too unsure to count as a result. A polar vibration, at 36 cm⁻¹, is too near zero to tell whether the crystal would distort, since for such a vibration a real frequency under 47 cm⁻¹ can't be told from an imaginary one."]}}, "run_times": {"this_calculation": ["Our DFT code, r²SCAN+D3 DFPT Γ-point phonons, permittivity and Born charges with their ground state (24 atoms, 60 k-points, further k-points of its own for the field's response): 69 s on 16 vCPUs (Intel Xeon).", "Our DFT code, r²SCAN+D3 DFPT Γ-point phonons with their ground state (24 atoms, 240 k-points): 3.7 min on 16 vCPUs (Intel Xeon).", "Together these used 78 vCPU-minutes."]}}